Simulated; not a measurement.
{"material": "amorphous Sn₅₇Ga₂₃Ge₂₀ oxide", "family": "amorphous oxide semiconductors", "design": {"base": "Sn", "second": "Ga", "second_percent": 23, "third": "Ge", "third_percent": 20, "fourth": null, "fourth_percent": 0}, "nominal_atomic_percent": {"Ga": 7.97, "Ge": 6.93, "O": 65.34, "Sn": 19.76}, "method": "One cell of this glass, which learned potentials quenched from the melt and DFT then relaxed. One cell's values scatter about the glass's. Springs kept the hot anions from pairing. So fast a quench leaves more disorder than a real glass has, and the composition may really crystallise or unmix. VASP then calculated the cells in r²SCAN+rVV10 at one k-point, without spin. A cell counts as relaxed if no force is over 0.15 eV/Å. A learned potential proposes how the ions follow a strain or a field, and directions in which it slides are pinned. That can leave one cell's modulus a fifth too high. The moduli are Voigt's averages, an upper bound. Neighbours are counted within 1.32 times the cation's usual distance to its three nearest anions, and their means are over the cations. The mean bond length averages each kind of bond's median. The formation energy is from the elements' crystals and molecules, whose runs had their own cutoff and k-meshes, with no correction. The electrons' responses are plain r²SCAN's. ε∞ is from our DFT code, by perturbation theory on a 3×3×3 mesh, with the cells as VASP had relaxed them. The ions' part of κ is VASP's, with Born charges from a finite field at one k-point. The spectrum is VASP's, of independent electrons on a 3×3×3 mesh, with the empty bands raised by HSE06's shift. Tauc's line is fitted where α is 30,000 to 200,000 per cm, and no gap is given where it ends well below the cells' lowest transitions. The index is at 633 nm, from our DFT code's ε∞, with that spectrum's dispersion.", "check_against_measurements": {"summary": "Against measurements on dense films and bulk glasses of oxides and oxynitrides, this method's mean error, and its root-mean-square error in a change, were: density 1% low and 5% (45 cases); Young's modulus 18% low and 21% (29 cases); index 1% high and 3% (34 cases); dielectric constant κ 3% low and 37% (76 cases); Tauc gap 13% low and 23% (31 cases, and 1 with no value). Over amorphous materials of all sorts, they were 1% high and 2% for 50 bond lengths, and 1% high and 13% for 53 coordination numbers. No formation energy or thermal conductivity was compared. Those cases had ε∞ from VASP's finite field at one k-point, so the index and κ with our DFT code's ε∞ haven't been compared with measurements.", "properties": {"density": {"bar": "met", "least_change_taken_as_resolved": "12%"}, "Young's modulus": {"bar": "missed, with an error in a change of 21% (23% among films), against a bar of 11% and 64% for predicting no change", "least_change_taken_as_resolved": "26%"}, "refractive index": {"bar": "missed, with an error in a change of 4.1% among films, against a bar of 3.5% and 19% for predicting no change", "least_change_taken_as_resolved": "7%"}, "dielectric constant κ": {"bar": "missed, with an error in a change of 37% (45% among films), against a bar of 15% and 90% for predicting no change", "least_change_taken_as_resolved": "57%"}, "mean bond length": {"bar": "missed, with an error in a change of 2.7% among films, against a bar of 2% and 22% for predicting no change", "least_change_taken_as_resolved": "4%"}, "mean coordination number": {"bar": "missed, with an error in a change of 13% (15% among films), against a bar of 10% and 69% for predicting no change", "least_change_taken_as_resolved": "17%"}}}, "atoms_in_the_cell": {"Ga": 8, "Ge": 7, "O": 66, "Sn": 20}, "density_g_per_cm3": 5.689, "youngs_modulus_gpa": 106.771, "mean_coordination": 5.286, "mean_bond_length_angstrom": 1.984, "formation_energy_ev_per_atom": -1.763, "static_dielectric_constant": 12.74, "refractive_index": 1.998, "tauc_gap_ev": 2.674, "bulk_modulus_gpa": 83.34, "shear_modulus_gpa": 41.497, "electronic_dielectric_constant": 3.831, "hse06_gap_between_levels_at_gamma_ev": 2.611, "failures": [], "structure_from_the_learned_potential": {"cubic_cell_side_angstrom": 10.979, "positions_angstrom": {"Ga": [[7.082, 4.739, 0.33], [5.531, 6.588, 9.268], [7.584, 9.986, 8.39], [4.556, 8.57, 0.931], [4.957, 2.625, 1.608], [8.406, 5.912, 7.661], [4.384, 3.74, 9.936], [1.686, 3.073, 0.375]], "Ge": [[2.201, 9.864, 2.503], [1.88, 8.633, 5.532], [9.223, 0.685, 5.413], [4.775, 3.125, 6.677], [0.508, 1.649, 3.031], [2.0, 4.59, 8.059], [10.584, 5.15, 1.314]], "O": [[4.758, 2.621, 3.477], [7.181, 5.989, 3.751], [2.365, 7.05, 4.959], [7.057, 9.342, 5.014], [5.317, 3.389, 8.367], [6.471, 1.483, 1.659], [5.284, 7.424, 5.291], [3.104, 0.497, 2.381], [4.4, 6.895, 7.812], [5.872, 9.768, 7.57], [6.15, 8.159, 2.18], [9.856, 10.143, 4.784], [9.863, 1.668, 3.743], [8.18, 10.574, 2.279], [3.252, 3.75, 1.241], [8.735, 6.498, 5.94], [7.639, 0.993, 4.623], [3.023, 9.189, 6.684], [7.295, 6.703, 8.846], [0.497, 10.955, 2.384], [2.723, 4.388, 9.64], [0.218, 4.075, 10.69], [7.765, 3.486, 3.784], [7.621, 3.476, 10.111], [3.304, 4.421, 6.811], [8.788, 8.715, 7.645], [3.047, 7.003, 0.886], [3.786, 1.815, 6.114], [7.704, 6.469, 0.446], [8.911, 1.323, 0.728], [9.618, 5.892, 2.722], [2.138, 8.033, 9.26], [9.405, 2.206, 8.736], [8.162, 0.185, 6.904], [2.606, 9.641, 0.614], [4.879, 10.721, 4.597], [1.038, 5.11, 2.35], [8.299, 4.061, 7.324], [5.231, 10.36, 0.564], [4.111, 5.424, 3.707], [5.409, 5.184, 10.425], [1.939, 1.469, 10.635], [0.336, 2.653, 1.658], [0.919, 3.27, 7.972], [10.485, 1.418, 6.294], [1.943, 9.93, 4.333], [9.149, 8.424, 1.206], [10.726, 8.71, 9.852], [7.091, 0.677, 9.393], [4.695, 2.133, 10.814], [10.804, 6.587, 0.285], [1.369, 6.069, 7.47], [5.986, 4.218, 1.738], [6.287, 1.983, 6.687], [9.845, 6.423, 8.752], [4.924, 8.126, 10.1], [0.276, 8.452, 6.351], [1.675, 2.068, 4.22], [10.406, 4.222, 5.375], [9.101, 8.088, 3.745], [9.035, 4.186, 1.071], [3.629, 10.73, 8.967], [5.51, 4.5, 5.744], [0.86, 8.575, 2.146], [7.785, 9.337, 10.145], [3.768, 8.819, 2.698]], "Sn": [[2.913, 5.507, 2.159], [5.37, 8.799, 3.954], [3.936, 6.168, 5.871], [3.542, 0.375, 10.784], [1.324, 8.024, 0.177], [5.897, 4.388, 3.754], [6.309, 0.046, 5.992], [7.3, 2.455, 8.414], [8.983, 7.653, 10.249], [8.846, 8.549, 5.684], [3.991, 8.917, 8.375], [10.203, 3.182, 7.056], [9.582, 2.833, 10.644], [7.22, 10.963, 0.379], [9.967, 9.594, 2.658], [0.42, 7.665, 8.193], [7.964, 7.201, 2.311], [8.112, 1.677, 2.747], [8.957, 5.075, 4.426], [3.462, 1.215, 4.25]]}}, "structure_relaxed_by_dft": {"cubic_cell_side_angstrom": 10.948, "positions_angstrom": {"Ga": [[7.083, 4.703, 0.36], [5.522, 6.559, 9.242], [7.569, 9.962, 8.372], [4.55, 8.53, 0.927], [4.912, 2.606, 1.63], [8.39, 5.891, 7.64], [4.381, 3.735, 9.94], [1.697, 3.115, 0.285]], "Ge": [[2.194, 9.853, 2.48], [1.854, 8.612, 5.482], [9.208, 0.698, 5.388], [4.752, 3.114, 6.67], [0.514, 1.666, 2.982], [1.988, 4.589, 8.049], [10.544, 5.115, 1.305]], "O": [[4.742, 2.609, 3.504], [7.155, 5.98, 3.751], [2.351, 7.032, 4.894], [7.062, 9.306, 4.999], [5.3, 3.38, 8.36], [6.445, 1.481, 1.654], [5.248, 7.423, 5.295], [3.108, 0.52, 2.36], [4.38, 6.861, 7.79], [5.855, 9.733, 7.539], [6.137, 8.121, 2.165], [9.852, 10.132, 4.753], [9.84, 1.677, 3.71], [8.14, 10.538, 2.295], [3.246, 3.754, 1.24], [8.715, 6.486, 5.922], [7.613, 0.994, 4.604], [2.966, 9.141, 6.678], [7.29, 6.697, 8.829], [0.5, 10.936, 2.336], [2.694, 4.354, 9.648], [0.178, 4.101, 10.628], [7.75, 3.474, 3.805], [7.61, 3.455, 10.078], [3.287, 4.399, 6.806], [8.793, 8.696, 7.634], [3.038, 6.982, 0.878], [3.75, 1.798, 6.121], [7.715, 6.432, 0.451], [8.895, 1.273, 0.718], [9.588, 5.853, 2.716], [2.132, 8.011, 9.238], [9.378, 2.172, 8.706], [8.154, 0.19, 6.886], [2.57, 9.629, 0.604], [4.857, 10.683, 4.591], [1.029, 5.09, 2.352], [8.269, 4.042, 7.292], [5.204, 10.324, 0.569], [4.1, 5.41, 3.717], [5.405, 5.174, 10.423], [1.926, 1.481, 10.553], [0.342, 2.659, 1.595], [0.909, 3.264, 7.984], [10.482, 1.421, 6.266], [1.944, 9.943, 4.316], [9.124, 8.418, 1.194], [10.691, 8.706, 9.825], [7.051, 0.671, 9.374], [4.676, 2.113, 10.792], [10.767, 6.575, 0.292], [1.388, 6.077, 7.438], [5.965, 4.194, 1.757], [6.265, 1.976, 6.664], [9.842, 6.396, 8.72], [4.914, 8.1, 10.066], [0.24, 8.405, 6.297], [1.671, 2.088, 4.185], [10.4, 4.226, 5.377], [9.117, 8.054, 3.735], [8.988, 4.117, 1.099], [3.63, 10.706, 8.929], [5.491, 4.496, 5.747], [0.861, 8.545, 2.16], [7.755, 9.304, 10.125], [3.754, 8.799, 2.693]], "Sn": [[2.896, 5.507, 2.178], [5.368, 8.774, 3.938], [3.904, 6.15, 5.856], [3.516, 0.376, 10.747], [1.309, 8.005, 0.18], [5.887, 4.375, 3.765], [6.3, 0.046, 5.967], [7.276, 2.436, 8.391], [8.957, 7.628, 10.215], [8.869, 8.53, 5.67], [3.984, 8.891, 8.345], [10.178, 3.17, 7.045], [9.565, 2.788, 10.619], [7.186, 10.914, 0.387], [9.941, 9.576, 2.642], [0.419, 7.669, 8.163], [7.958, 7.179, 2.31], [8.084, 1.683, 2.732], [8.938, 5.06, 4.426], [3.441, 1.204, 4.252]]}}, "run_times": ["r²SCAN response to a field in our DFT code, 4 runs (101 atoms): 28 to 34 s each on one H100."]}